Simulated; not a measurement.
{"formula": "Hf4Rh5Ir", "space_group": "C2/m", "property": "Mössbauer parameters", "of": {"nucleus": "193Ir"}, "method": {"name": "r²SCAN", "program": "dft", "known_error": "These runs use's own PAW data, which differ from the ground state's."}, "notes": ["Spin–orbit coupling is left out, which can move the gradients at and beside Hf and Ir. In our tests it moved some heavy elements' by next to nothing, and Bi's in Bi₂Se₃ by over half.", "Where the asymmetry is near 1, the signs and Vzz's axis say little."], "values": {"sites": {"Ir": {"isomer_shift_mm_per_s": 1.13, "quadrupole_splitting_mm_per_s": 3.88, "Vzz_1e21_V_per_m2": 21.9, "asymmetry": 0.97}}}, "structure": {"cell": {"a": 14.717, "b": 4.264, "c": 5.587, "beta": 110.84}, "sites": [["Hf", "4i", 0.1968, 0, 0.6247], ["Hf", "4i", 0.4183, 0, 0.1601], ["Rh", "2a", 0, 0, 0], ["Rh", "4i", 0.2052, 0, 0.1197], ["Rh", "4i", 0.3859, 0, 0.6505], ["Ir", "2c", 0, 0, 0.5]], "relaxed_in": "r²SCAN", "starting_structure": "a calculated one from the Alexandria database"}, "ground_state": {"method": "r²SCAN", "program": "dft", "energy_above_hull_meV_per_atom": 12, "magnetic_order": "none"}, "notes_on_the_results": {"notes": ["The parameters are for atoms at rest. Velocities are for the γ ray of 73 keV. The splitting has the sign of eQVzz, for the ground level's tabulated quadrupole moment Q of +751 mb (Stone, IAEA, INDC(NDS)-0833, 2021).", "At Ir the asymmetry is so near 1 that the quadrupole splitting and Vzz have no sign.", "By Löwdin's projections in the DFT code, Ir's d orbitals hold 8.03 electrons, and dxy + dx²−y² − (dxz + dyz)/2 − dz² is −0.02, with z along the axis of Vzz. These counts move charge from anions to cations, so they compare only between sites with like neighbours, and to about 0.03 electron. A positive imbalance makes Vzz more positive, but uneven p orbitals, which aren't counted, often outweigh it.", "The isomer shift is against Ir metal, from the density at the nucleus by a straight line that is fitted to the measured shifts of 7 sites. So few sites make the known error itself unsure, and five of them are complex ions, which we calculated in salts of our own choice."]}, "run_times": {"this_property": ["r²SCAN single point with electric field gradients (10 atoms, 2,560 k-points): 83 s on 16 vCPUs (Intel Xeon).", "r²SCAN single point with electric field gradients on a coarser k-mesh as a check (10 atoms, 1,125 k-points): 60 s on 16 vCPUs (Intel Xeon).", "r²SCAN single point (10 atoms, 576 k-points): 26 s on 16 vCPUs (AMD EPYC).", "Together these used 45 vCPU-minutes."]}}